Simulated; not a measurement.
{"reaction": "[VO(OH)₃] + C₃H₄O₄ ⇌ [VO(C₃H₂O₄)(OH)(H₂O)₂]", "what": "Exchange of hydroxide, oxide or water for C₃H₄O₄, to give V(V) with 1 × malonate, at a net charge of 0", "ligand": {"name": "malonate", "as_a_neutral_molecule": "C₃H₄O₄", "SMILES_without_its_movable_protons,_and_with_its_donors_numbered": "[O-:1]C(=[O:2])CC([O-:3])=[O:4]"}, "about": "An equilibrium in water at 25 °C and infinite dilution, of the sort that decides what wet etches, cleans and polishes dissolve and keep in solution. A complex here has one central atom, and is given in its lowest form found, with whatever number of bound waters that has. Ions and ligands are crossed to fill series, so many of these species would really precipitate, polymerise or react further, or form too slowly to be seen, and none of that is considered.", "series": ["Exchange of hydroxide, oxide or water for C₃H₄O₄, to give M(V) with 1 × malonate, at a net charge of 0", "Exchange of hydroxide, oxide or water for L, with a charge of 0, to give V(V) with 1 × L, at a net charge of 0", "Exchange of hydroxide, oxide or water for C₃H₄O₄, to give V(V) with n × malonate, at a net charge of 0", "Exchange of hydroxide, oxide or water for C₃H₄O₄, to give V(V) with 1 × malonate, at a net charge of q"], "method": {"solvent": "There are two models of the water, both inside a continuum. The fuller one gives each solute 12 explicit outer waters, beyond any that are bound to its centre. The other has no outer waters. The continuum has no hydrogen bonds, and hydrates small or highly charged ions too weakly, so without outer waters a reaction that neutralises charge is often too favourable by many powers of ten.", "structures": "The learned potential OrbMol-v2, with a cheap continuum and corrections from DFT, searched the number of bound waters, the donors, the protons' places, the shape and the conformation. The lowest forms were then relaxed in B3LYP-D4 by PySCF, in C-PCM water with SMD's radii, with def2-SVP on H to F, def2-TZVP on heavier atoms (less the main groups' f functions), and diffuse functions on N, chalcogens and halogens. They were ranked by their free energy in ωB97M-V, the main method, less 8 kJ/mol for each bound water, which is our estimate of its gain from outer waters. The lowest was given outer waters, as were any close second and any likely form with one or two more bound waters, which may last only among outer ones. The lowest of those was then taken, by that method and the potential's vibrations, or by DFT's own where those were in doubt. It's used in every method. The model with no outer waters uses the form from which that cluster was begun, which needn't be its own lowest. Except under its clusters, a species is described below as it is with no outer waters.", "outer_waters": "The learned potential searched about 250 arrangements of the outer waters on that form, and B3LYP-D4 relaxed the whole of the likeliest cluster in which the solute keeps its protons and ligands. Its vibrations are from one-sided differences of DFT's forces, less the potential's estimate of their anharmonic error. A solute X has the chemical potential of X(H₂O)₁₂, less that of (H₂O)₁₂ at a twelfth of the liquid's concentration. One minimum so stands for the liquid's many arrangements. Bound waters may come off as it relaxes, which leaves more than 12 outer ones, and those further ones are subtracted at water's own chemical potential. The solute's conformation isn't searched again among the waters, so it may keep an inner hydrogen bond that they would really open. A free ligand, or an ion with only water's ligands, usually has the mean of two or three independent searches. Any CCSD(T) value with outer waters is ωB97M-V's, plus what CCSD(T) changes in the reaction without them, in which each proton is for this counted as H₃O⁺ less H₂O. There is none if a species has another form among the waters.", "free_energies": "All methods share the terms for nuclear motion: a rigid rotor with B3LYP-D4's unscaled harmonic vibrations, from differences of its forces, with Grimme's free-rotor entropy for modes under about 100 cm⁻¹. Small imaginary wavenumbers, which waters' nearly free turns often give, count as real. The terms include the spin's multiplicity and the symmetry number, which for a complex and its clusters is that of its donors on the nearest ideal polyhedron, halved if it's chiral and its ligand isn't. A linear complex has the whole molecule's, if that is larger. Other forms, conformers and orbital degeneracy aren't counted. Solutes are at 1 mol/L, and water is the pure liquid.", "stand_ins": "So it searched again, with a closed-shell element standing in for the centre, for the outer waters of [VO(OH)₃], and for the outer waters of [VO(C₃H₂O₄)(OH)(H₂O)₂]. DFT relaxed both results with the real element, and the second was taken if it was clearly lower or a new form.", "open_forms": "Where one of the free ligand's lowest forms was closed by a hydrogen bond from an acidic OH, its open conformers were searched too, and the lowest was also given outer waters, unless it lay far higher.", "energies": "Final energies are single points by PySCF, in the def2-TZVPD basis with density fitting, in SMD's continuum of water at 25 °C, with SMD18's radii for Br and I and at least 2 Å for each metal. Elements past Kr have def2's scalar-relativistic core potentials, and there is no other relativity, no spin–orbit coupling and no counterpoise correction. The second continuum is C-PCM, with 1.2 times the van der Waals radii (1.32 Å for H, and at least 2.4 Å for metals) and no surface tensions. The values in a vacuum are on the same structures. There most ions with two or more negative charges don't bind their last electrons, which only the basis holds in. CCSD(T) is a composite estimate of its basis limit in a vacuum, with ωB97M-V's solvation energy added: Hartree–Fock in quadruple zeta, MP2's correlation extrapolated from triple and quadruple zeta (both by PySCF), and Psi4's DLPNO-CCSD(T) less its local MP2 in triple zeta, with its normal cut-offs, but for a tight one on pairs and looser ones on triples. The bases are jun-cc-pV(n+d)Z for H, B to F and Al to Cl, cc-pwCVnZ for the d block, and aug-cc-pwCVnZ less its highest diffuse shell for the heavier p block, with core potentials from Cu on. The d block's outer cores and the heavier p block's d shells are correlated, and other cores are frozen. On 14 small reactions of ours, the local approximation was 0.014 eV (0.6% of their mean size) from canonical CCSD(T) on average, and at most 0.04 eV (3%), and bound every complex a little too weakly. The local approximation can err more for a metal's oxo ions than for other species. On seven such reactions it was within 0.04 eV of canonical CCSD(T) for four, and off by 1.0, 2.2 and 2.3 powers of ten for the rest, the last being for HMnO₄'s pKa with no outer waters, which it puts at −2.0 against the canonical −4.3 (about 50% off).", "water": "With outer waters, a water molecule's chemical potential is the step from (H₂O)₁₂ to (H₂O)₁₃, by the means of about 16 searches of each. Without them, it's that of one molecule in the continuum, at 55.34 mol/L.", "properties": "Charges, spins and Wiberg's bond orders are of ωB97M-V's orbitals in SMD, in intrinsic atomic orbitals that are built on the free atoms' Hartree–Fock orbitals. The frontier levels are that calculation's too, where the lowest empty one is often a diffuse state, and the dipole is about the centre of mass.", "tests": "Of 464 species that were searched again with twice the starts, 13 came out over 14 kJ/mol lower with outer waters, which is 2.5 powers of ten in a constant, and 13 as much higher. The largest fall was 25 kJ/mol. Of 925 searches of outer waters on ions that had several, 1 ended over 25 kJ/mol above their middle one, or the lower of two. Such a stray is left out, but wouldn't be noticed in a complex with a ligand, which nearly always has only one. In 189 reactions with no outer waters, ωB97M-V/def2-QZVPPD was 2.9 kJ/mol from the main method on average (4.2% of their free energies' mean size). In 189 reactions with no outer waters, ωB97M-V by Psi4 was 0.9 kJ/mol from the main method on average (1.3% of their free energies' mean size).", "runs": "The runs below include those on rival forms, whose warnings needn't apply to the forms that are used."}, "doubts": ["Some of these results are doubtful; see the notes after them."], "results": [{"model": "with 12 outer waters", "equation": "[VO(OH)₃] + C₃H₄O₄ ⇌ [VO(C₃H₂O₄)(OH)(H₂O)₂]", "known_error": "We found too few measured constants of this sort to check it. As a rough guide, this is the check of our binding constants. Against 553 binding constants that were measured, or follow from measured constants, ωB97M-V's values with 12 outer waters were 2.5 powers of ten off on average (50% of their mean size), with a mean error of +1.8.", "scatter": "Independent searches of one solute's outer waters scatter by about 6 kJ/mol, which here is a standard deviation of about 1.4 in the value.", "log₁₀ K of exchange": {"ωB97M-V": 2.1, "PBE0-D3(BJ)": -1.0, "r²SCAN-D4": 1.8}}, {"model": "with no outer waters", "equation": "[VO(OH)₃] + C₃H₄O₄ ⇌ [VO(C₃H₂O₄)(OH)(H₂O)₂]", "known_error": "We found too few measured constants of this sort to check it. As a rough guide, this is the check of our binding constants. Against 553 binding constants that were measured, or follow from measured constants, ωB97M-V's values with no outer waters were 9.3 powers of ten off on average (185% of their mean size), with a mean error of +9.3.", "log₁₀ K of exchange": {"ωB97M-V": -4.7, "PBE0-D3(BJ)": -5.4, "r²SCAN-D4": -3.0, "LC-ωPBE-D3(BJ)": -5.2}, "in_another_continuum": {"ωB97M-V in C-PCM": -4.9}}], "free_energy's_parts_kJ_per_mol": {"ωB97M-V energy in a vacuum": 17.9, "ωB97M-V SMD solvation": -40.3, "B3LYP-D4 nuclear motion, with spin and symmetry": 49.4, "total with no outer waters": 27.0, "ωB97M-V change to the model with outer waters": -39.2, "total with 12 outer waters": -12.2}, "species": [{"species": "[VO(OH)₃]", "spin": "singlet", "coordination_number": 4, "shape": "tetrahedral", "bonds_to_the_centre": [{"donor": "O", "B3LYP-D4_lengths_Å": [1.574], "ωB97M-V_bond_orders": [2.01]}, {"donor": "OH", "B3LYP-D4_lengths_Å": [1.775, 1.775, 1.775], "ωB97M-V_bond_orders": [0.94, 0.94, 0.94]}], "ωB97M-V_charges_e": {"V": 1.52, "OH, on average": -0.34, "O": -0.51}, "most_positive_proton": {"on": "O", "ωB97M-V_charge_e": 0.428, "B3LYP-D4_bond_length_Å": 0.973}, "ωB97M-V_levels_eV": {"highest filled": -11.411, "lowest empty": -0.117}, "ωB97M-V_dipole_D": 2.32, "ωB97M-V_SMD_solvation_energy_kJ_per_mol": -60.7, "CCSD_T1_diagnostic": 0.0321, "B3LYP-D4_zero_point_energy_kJ_per_mol": 111.6, "symmetry_number": 3, "searched": {"relaxations by the learned potential": 264, "constitutions ranked by DFT": 13, "forms that DFT began to relax": 6}, "other_forms": [{"form": "[VO(OH)₃(H₂O)]", "spin": "singlet", "shape": "trigonal bipyramidal", "donors": {"OH": 3, "O": 1, "H₂O": 1}, "free_energy_above_it_with_no_outer_waters_kJ_per_mol": {"ωB97M-V": 16.4, "PBE0-D3(BJ)": 20.6, "r²SCAN-D4": 14.8, "LC-ωPBE-D3(BJ)": 21.4}}], "its_clusters_with_outer_waters": [{"hydrogen_bonds_given_to_the_outer_waters": 3, "hydrogen_bonds_taken_from_them": 4, "ωB97M-V_charge_on_them_e": 0.18, "B3LYP-D4_bonds_to_the_centre_Å": {"O": [1.592], "OH": [1.748, 1.755, 1.789]}, "ωB97M-V_chemical_potential_less_that_with_no_outer_waters_kJ_per_mol": 8.9}, {"hydrogen_bonds_given_to_the_outer_waters": 3, "hydrogen_bonds_taken_from_them": 4, "ωB97M-V_charge_on_them_e": 0.18, "B3LYP-D4_bonds_to_the_centre_Å": {"O": [1.594], "OH": [1.754, 1.756, 1.773]}, "ωB97M-V_chemical_potential_less_that_with_no_outer_waters_kJ_per_mol": 7.7}]}, {"species": "C₃H₄O₄", "spin": "singlet", "the_ligands'_movable_protons_are_on": {"carboxyl O": 2}, "most_positive_proton": {"on": "O", "ωB97M-V_charge_e": 0.434, "B3LYP-D4_bond_length_Å": 0.977}, "ωB97M-V_most_negative_donor's_charge_e": -0.59, "ωB97M-V_levels_eV": {"highest filled": -10.992, "lowest empty": 0.852}, "ωB97M-V_dipole_D": 4.01, "ωB97M-V_SMD_solvation_energy_kJ_per_mol": -56.5, "CCSD_T1_diagnostic": 0.0157, "B3LYP-D4_zero_point_energy_kJ_per_mol": 200.4, "symmetry_number": 1, "searched": {"relaxations by the learned potential": 352, "constitutions ranked by DFT": 2, "forms that DFT began to relax": 8}, "other_forms": [{"form": "C₃H₄O₄", "spin": "singlet", "the_ligands'_movable_protons_are_on": {"carboxyl O": 2}, "conformation": "closed by a hydrogen bond from an acidic OH to another of its oxygens", "free_energy_above_it_with_no_outer_waters_kJ_per_mol": {"ωB97M-V": -3.6, "PBE0-D3(BJ)": -7.9, "r²SCAN-D4": -8.0, "LC-ωPBE-D3(BJ)": -5.3}}], "forms_compared_with_outer_waters": {"about": "Each is from its own search, and as DFT left it. Their free energies are by ωB97M-V and the learned potential's vibrations, and are unsure by about 10 kJ/mol. ", "forms": [{"form": "C₃H₄O₄", "spin": "singlet", "the_ligands'_movable_protons_are_on": {"carboxyl O": 2}, "free_energy_kJ_per_mol": 0}, {"form": "C₃H₄O₄", "spin": "singlet", "the_ligands'_movable_protons_are_on": {"carboxyl O": 2}, "conformation": "closed by a hydrogen bond from an acidic OH to another of its oxygens", "free_energy_kJ_per_mol": 7}]}, "its_clusters_with_outer_waters": [{"hydrogen_bonds_given_to_the_outer_waters": 2, "hydrogen_bonds_taken_from_them": 4, "ωB97M-V_charge_on_them_e": 0.11, "ωB97M-V_chemical_potential_less_that_with_no_outer_waters_kJ_per_mol": 4.6}, {"hydrogen_bonds_given_to_the_outer_waters": 2, "hydrogen_bonds_taken_from_them": 5, "ωB97M-V_charge_on_them_e": 0.05, "ωB97M-V_chemical_potential_less_that_with_no_outer_waters_kJ_per_mol": -3.6}, {"hydrogen_bonds_given_to_the_outer_waters": 2, "hydrogen_bonds_taken_from_them": 3, "ωB97M-V_charge_on_them_e": 0.13, "ωB97M-V_chemical_potential_less_that_with_no_outer_waters_kJ_per_mol": 4.9}]}, {"species": "[VO(C₃H₂O₄)(OH)(H₂O)₂]", "spin": "singlet", "coordination_number": 6, "shape": "distorted octahedral", "opposite_each_other": ["H₂O and O", "H₂O and carboxyl O of C₃H₂O₄", "OH and carboxyl O of C₃H₂O₄"], "bonds_to_the_centre": [{"donor": "carboxyl O of C₃H₂O₄", "B3LYP-D4_lengths_Å": [1.867, 1.956], "ωB97M-V_bond_orders": [0.66, 0.48]}, {"donor": "O", "B3LYP-D4_lengths_Å": [1.566], "ωB97M-V_bond_orders": [2.16]}, {"donor": "OH", "B3LYP-D4_lengths_Å": [1.783], "ωB97M-V_bond_orders": [1.02]}, {"donor": "H₂O", "B3LYP-D4_lengths_Å": [2.104, 2.364], "ωB97M-V_bond_orders": [0.31, 0.13]}], "ωB97M-V_charges_e": {"V": 1.5, "C₃H₂O₄": -1.14, "O": -0.38, "OH": -0.27, "H₂O, on average": 0.15}, "most_positive_proton": {"on": "O", "ωB97M-V_charge_e": 0.446, "B3LYP-D4_bond_length_Å": 0.973}, "ωB97M-V_levels_eV": {"highest filled": -10.375, "lowest empty": -1.324}, "ωB97M-V_dipole_D": 13.89, "ωB97M-V_SMD_solvation_energy_kJ_per_mol": -157.5, "CCSD_T1_diagnostic": 0.0275, "B3LYP-D4_zero_point_energy_kJ_per_mol": 318.1, "symmetry_number": 0.5, "searched": {"relaxations by the learned potential": 440, "constitutions ranked by DFT": 59, "forms that DFT began to relax": 12}, "other_forms": [{"form": "[VO₂(C₃H₃O₄)(H₂O)₂]", "spin": "singlet", "shape": "trigonal bipyramidal", "donors": {"carboxyl O of C₃H₃O₄": 1, "H₂O": 2, "O": 2}, "the_ligands'_movable_protons_are_on": {"carboxyl O": 1}, "free_energy_above_it_with_no_outer_waters_kJ_per_mol": {"ωB97M-V": 4.2, "PBE0-D3(BJ)": 3.0, "r²SCAN-D4": 13.2, "LC-ωPBE-D3(BJ)": 2.7}}, {"form": "[VO₂(C₃H₃O₄)(H₂O)]", "spin": "singlet", "shape": "trigonal bipyramidal", "donors": {"carboxyl O of C₃H₃O₄": 2, "H₂O": 1, "O": 2}, "the_ligands'_movable_protons_are_on": {"carboxyl O": 1}, "free_energy_above_it_with_no_outer_waters_kJ_per_mol": {"ωB97M-V": -2.2, "PBE0-D3(BJ)": -2.3, "r²SCAN-D4": 9.5, "LC-ωPBE-D3(BJ)": -6.8}}], "B3LYP-D4_harmonic_wavenumbers_cm⁻¹": "50 54 79 90 108 123 150 167 181 192 211 261 284 302 311 337 369 376 384 403 454 468 512 543 559 636 667 700 720 736 794 958 964 978 1066 1161 1258 1300 1351 1376 1564 1569 1664 1706 3038 3168 3716 3739 3760 3791 3840", "B3LYP-D4_atoms_Å": "V 0.000 0.000 0.000; O -1.475 0.617 -1.126; C -1.473 1.420 -2.153; O -2.513 1.766 -2.709; C -0.127 1.948 -2.623; C 1.027 0.970 -2.567; O 1.071 0.172 -1.520; O 1.891 0.927 -3.429; H -0.214 2.365 -3.631; H 0.137 2.772 -1.933; O 0.359 1.321 0.761; O 0.903 -1.262 0.878; O -1.660 -0.451 1.212; O -0.713 -1.976 -1.084; H 1.408 -0.977 1.661; H -2.502 -0.274 0.755; H -1.698 -1.377 1.506; H -0.737 -2.765 -0.520; H -1.601 -1.906 -1.468", "forms_compared_with_outer_waters": {"about": "Each is from its own search, and as DFT left it. Their free energies are by ωB97M-V and the learned potential's vibrations, and are unsure by about 10 kJ/mol. ", "forms": [{"form": "[VO(C₃H₂O₄)(OH)(H₂O)₂]", "spin": "singlet", "shape": "octahedral", "donors": {"carboxyl O of C₃H₂O₄": 2, "O": 1, "OH": 1, "H₂O": 2}, "free_energy_kJ_per_mol": 0}, {"form": "[VO₂(C₃H₃O₄)(H₂O)₂]", "spin": "singlet", "shape": "trigonal bipyramidal", "donors": {"carboxyl O of C₃H₃O₄": 1, "H₂O": 2, "O": 2}, "the_ligands'_movable_protons_are_on": {"carboxyl O": 1}, "free_energy_kJ_per_mol": 23}]}, "its_clusters_with_outer_waters": [{"hydrogen_bonds_given_to_the_outer_waters": 5, "hydrogen_bonds_taken_from_them": 6, "ωB97M-V_charge_on_them_e": 0.14, "B3LYP-D4_bonds_to_the_centre_Å": {"carboxyl O of C₃H₂O₄": [1.912, 1.98], "O": [1.57], "OH": [1.773], "H₂O": [2.03, 2.309]}, "ωB97M-V_chemical_potential_less_that_with_no_outer_waters_kJ_per_mol": -28.9}], "the_first_cluster's_B3LYP-D4_atoms_Å": "V 0.000 0.000 0.000; O -1.422 0.496 -1.285; C -1.384 1.216 -2.354; O -2.409 1.553 -2.960; C -0.022 1.671 -2.847; C 1.092 0.666 -2.662; O 1.122 -0.004 -1.548; O 1.952 0.499 -3.530; H -0.078 1.987 -3.894; H 0.248 2.553 -2.236; O 0.317 1.432 0.561; O 1.046 -1.058 0.964; O -1.569 -0.306 1.251; O -0.669 -2.048 -0.830; H 1.483 -0.637 1.783; H -2.445 0.160 1.024; H -1.807 -1.258 1.482; H -0.586 -2.763 -0.168; H -1.577 -2.115 -1.220; O -3.003 -2.192 -2.214; H -3.405 -3.071 -2.279; H -2.498 -2.064 -3.059; O -2.270 -2.751 1.926; H -1.462 -3.290 1.766; H -2.436 -2.809 2.879; O -3.837 0.841 0.724; H -4.143 0.556 -0.181; H -4.528 0.549 1.338; O -4.510 0.125 -1.803; H -4.099 -0.761 -1.924; H -3.861 0.719 -2.247; O -1.308 -1.737 -4.295; H -0.534 -2.260 -3.971; H -1.507 -2.092 -5.174; O 0.201 -3.758 1.275; H 0.681 -2.908 1.349; H 0.709 -4.269 0.599; O 3.227 -2.469 -0.327; H 3.270 -2.190 -1.269; H 2.500 -1.945 0.062; O 1.961 0.074 3.109; H 1.072 0.334 3.465; H 2.315 -0.574 3.737; O 0.685 -3.143 -2.976; H 1.579 -2.748 -3.075; H 0.304 -2.711 -2.177; O 3.188 -1.893 -3.054; H 2.875 -0.980 -3.267; H 3.904 -2.090 -3.676; O -0.602 0.775 3.698; H -1.012 0.401 2.888; H -1.032 0.315 4.434; O 1.788 -4.800 -0.739; H 1.334 -4.532 -1.560; H 2.399 -4.040 -0.573"}], "notes_on_the_results": {"doubts": ["[VO(OH)₃]: CCSD's T1 diagnostic is large, at 0.032, so CCSD(T) is less sure than usual."]}, "run_times": ["a search by a learned potential (OrbMol-v2, with a cheap continuum), with single points by B3LYP-D4 in C-PCM water in PySCF, 3 runs (3 to 14 atoms): 18 to 197 s each on 8 vCPUs (AMD EPYC).", "relaxation of the likeliest forms by B3LYP-D4 in C-PCM water, in PySCF, 4 runs (3 to 11 atoms): 17 to 209 s each on 4 vCPUs (AMD EPYC).", "a search by a learned potential (OrbMol-v2, with a cheap continuum), with single points and forces by B3LYP-D4 in C-PCM water in PySCF, 2 runs (11 to 17 atoms): 156 to 186 s each on 8 vCPUs (AMD EPYC, Intel Xeon).", "vibrations by B3LYP-D4 in C-PCM water, in PySCF, 5 runs (3 to 11 atoms): 5 to 234 s each on 4 vCPUs (AMD EPYC, Intel Xeon).", "def2-TZVPD single points in PySCF, in four functionals in SMD water, and in ωB97M-V also in C-PCM and a vacuum, 16 runs (3 to 22 atoms): 11 to 1,478 s each on 4 vCPUs (AMD EPYC, Intel Xeon).", "a search for forms with more bound waters by a learned potential (OrbMol-v2, with a cheap continuum), with single points by B3LYP-D4 in C-PCM water in PySCF, 2 runs (17 to 22 atoms): 71 s each on 8 vCPUs (AMD EPYC).", "a search of outer waters by a learned potential (OrbMol-v2, with a cheap continuum), 12 runs (44 to 55 atoms): 428 to 1,331 s each on 32 vCPUs (AMD EPYC, Intel Xeon).", "relaxation with outer waters by B3LYP-D4 in C-PCM water, in PySCF, 18 runs (44 to 55 atoms): 398 to 1,201 s each on 16 vCPUs (AMD EPYC, Intel Xeon).", "a search of outer waters by a learned potential (OrbMol-v2, with a cheap continuum), with a closed-shell stand-in for the centre, 6 runs (44 to 55 atoms): 786 to 1,350 s each on 32 vCPUs (AMD EPYC, Intel Xeon).", "def2-TZVPD single points in PySCF, in three functionals in SMD water, 10 runs (44 to 47 atoms): 655 to 1,094 s each on 16 vCPUs (AMD EPYC, Intel Xeon).", "vibrations with outer waters by B3LYP-D4 in C-PCM water, in PySCF, 8 runs (44 to 55 atoms): 1,664 to 2,318 s each on 32 vCPUs (AMD EPYC, Intel Xeon).", "a search by a learned potential (OrbMol-v2, with a cheap continuum), with single points by B3LYP-D4 in C-PCM water in PySCF (22 atoms): 383 s on 16 vCPUs (AMD EPYC).", "relaxation of the likeliest forms by B3LYP-D4 in C-PCM water, in PySCF, 2 runs (19 to 22 atoms): 257 to 654 s each on 8 vCPUs (AMD EPYC, Intel Xeon).", "a search by a learned potential (OrbMol-v2, with a cheap continuum), with single points and forces by B3LYP-D4 in C-PCM water in PySCF (25 atoms): 699 s on 16 vCPUs (Intel Xeon).", "vibrations by B3LYP-D4 in C-PCM water, in PySCF, 3 runs (16 to 19 atoms): 397 to 605 s each on 16 vCPUs (AMD EPYC, Intel Xeon).", "def2-TZVPD single points in PySCF, in three functionals in SMD water, 2 runs (55 atoms): 1,324 to 1,498 s each on 32 vCPUs (AMD EPYC)."]}